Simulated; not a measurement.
{"subject": "A step of wet etching: the Si–Si bond of Si(SiH₃)F₂–SiH₃, attacked in water by H₃O⁺ (hydrolysis), with 3 further water molecules", "context": "The cluster is a free molecule that stands for one site of silicon, with no lattice to hold it. The etchant is met in acid baths. Clusters and etchants are crossed systematically, so this needn't be a workable etch, and one step's rate isn't a film's etch rate.", "cluster_smiles": "F[Si:1](F)([SiH3])[SiH3:2]", "etchant_smiles": "[OH3+:3]", "numbered_atoms": "1 is the centre, 2 leaves it, and 3 or an atom like it attacks. Protons on N, O, S and halogens are free to move, so the names are of the starting forms.", "total_charge": 1, "method": {"search": "A learned potential (OrbMol-v2), with a correction for the solvent that we fitted to DFT, searched at random for the complexes, intermediates and saddles, with protons passing directly or by way of the other molecules. It kept only paths on which the named etchant breaks the named bond, though a water may bind the centre too, and which leave the cluster's other bonds whole. So an attack by another of the molecules, on another bond or on a capping group may be faster. Most of that search ran on a quicker network that we taught to copy the potential, which then refined the lowest. All structures are closed shells, so no path by way of radicals, or of the solid's own electrons and holes, was searched.", "structures_and_vibrations": "B3LYP-D4 in PySCF, in a C-PCM continuum of water with SMD's radii (but at least 2 Å for metals), then converged the lowest candidates, followed each saddle downhill to both its ends by relaxations in short steps, and gave the vibrations, by differences of its forces. Its basis is def2-SVP on H to F, and def2-TZVP on heavier atoms without the main groups' f functions, with diffuse functions on N, chalcogens and halogens. Every structure, vibration and energy here is from DFT or beyond. ", "energies": "Final energies are single points by PySCF, in the def2-TZVPD basis with density fitting, in SMD's continuum of water at 25 °C, with SMD18's radii for Br and I and at least 2 Å for each metal. Elements past Kr have def2's scalar-relativistic core potentials, and there is no other relativity, no spin–orbit coupling and no counterpoise correction. The second continuum is C-PCM, with 1.2 times the van der Waals radii (1.32 Å for H, and at least 2.4 Å for metals) and no surface tensions. The values in a vacuum are on the same structures. There most ions with two or more negative charges don't bind their last electrons, which only the basis holds in. CCSD(T) is a composite estimate of its basis limit in a vacuum, with ωB97M-V's solvation energy added: Hartree–Fock in quadruple zeta, MP2's correlation extrapolated from triple and quadruple zeta (both by PySCF), and Psi4's DLPNO-CCSD(T) less its local MP2 in triple zeta, with its normal cut-offs, but for a tight one on pairs and looser ones on triples. The bases are jun-cc-pV(n+d)Z for H, B to F and Al to Cl, cc-pwCVnZ for the d block, and aug-cc-pwCVnZ less its highest diffuse shell for the heavier p block, with core potentials from Cu on. The d block's outer cores and the heavier p block's d shells are correlated, and other cores are frozen. On 14 small reactions of ours, the local approximation was 0.014 eV (0.6% of their mean size) from canonical CCSD(T) on average, and at most 0.04 eV (3%), and bound every complex a little too weakly.", "charges_and_bond_orders": "Charges, Wiberg's bond orders (both in intrinsic atomic orbitals) and frontier levels are ωB97M-V's in SMD. Atoms are numbered by their lines in that point's own structure, and angles are in degrees.", "free_energies": "A free energy adds to each method's energy the zero-point and thermal terms of a rigid rotor and harmonic oscillator, with Grimme's free-rotor entropy for soft modes, at 1 mol/L. Each state is the lowest arrangement that was found for it, with no symmetry number or entropy of conformers, so values are for one bond. Changes of conformer and of hydrogen bonds, the moves of protons away from an intermediate's centre or within the reactants' and products' complexes, and a metal's uptake of water are all taken to be fast.", "barriers_and_rates": "The barrier is the largest rise in free energy along the path, from the separate reactants, their complex, or any intermediate that is reached before that rise's top. B3LYP-D4, with estimated thermal terms, judges which minima off the path are so reached. But where such a minimum seemed deep enough to raise the barrier, and its way in lay within about 30 kJ/mol of that top, ωB97M-V at 25 °C settles it for all methods. Every method's barrier is along the path that is lowest by ωB97M-V, which needn't be its own lowest. Rates are Eyring's, with no tunnelling or recrossing. The continuum is that of pure water at 25 °C at every temperature, which is a rough stand-in for a hot or concentrated bath, and its own entropy is counted in the energy. Bringing molecules together costs a gas's entropy here, so a barrier from the separate reactants probably grows too fast with temperature, by roughly 15 kJ/mol in 100 K, and these rates give no reliable activation energy."}, "known_errors": "These calculations missed their check against measurements, in every method. On 31 measured rates of molecules in water, ωB97M-V's barriers are 13 kJ/mol (17%) off on average, which is over a hundredfold in rate. It orders 49 of 53 clearly different pairs of molecules' rates rightly, but its differences are about as far off as the measured ones are large. Against 19 etch rates of Si, Ge and their compounds, each taken as one site's barrier, it's 27 kJ/mol (30%) off, and orders only 16 of 21 clear pairs rightly, so it doesn't predict selectivities. Its 22 activation energies are 30 kJ/mol (51%) too low on average. No molecule tested an oxidation, fluoride's attack on Si, or any bond of Si or Ge but Si–O, and nothing tested HfO₂, ZrO₂, a low-k film or any III–V compound but AlN. For Si–Si and Si–H bonds, ωB97M-V's barriers are 4 kJ/mol (5%) off on average against five etch rates of silicon, in baths with no oxidant. H₃O⁺ has to stay beside the bond, and one of its own few waters attacks, so its barrier is probably higher than in a bath. Water's own path also runs in such a bath, so a barrier above water's doesn't mean that this etchant slows the step. In our own tests, three new searches in place of the one, with an earlier and less thorough way of following them up, moved 102 barriers by 4 kJ/mol (6%) on average, 13 of them by over 10, and by at most 26. Converging and vibrating the structures again in a triple-zeta basis on every atom moved 21 smaller cases' barriers by 1.2 kJ/mol (1.4%) on average, and by at most 4. The forces leave out the grid's response. Adding it, on a finer grid, moved 34 structures' free energies by 0.3 kJ/mol on average (0.4% of a typical barrier), and by at most 3.", "separate_reactants": {"about": "The zero of every level is the cluster alone at 1 mol/L, and the etchant together with its waters at 1 mol/L, each in the continuum.", "cluster": {"centre": "Si2", "centre's_charge": 1.17, "centre's_neighbours": [{"atoms": "Si2–Si5", "group": "SiH₃, which leaves", "length_ang": 2.356, "bond_order": 0.94, "charge": 0.35}, {"atoms": "Si2–F1", "group": "F", "length_ang": 1.63, "bond_order": 0.62, "charge": -0.58, "hydrogen_bonds_accepted": 0, "angle_from_the_leaving_atom": 108}, {"atoms": "Si2–F3", "group": "F", "length_ang": 1.63, "bond_order": 0.62, "charge": -0.58, "hydrogen_bonds_accepted": 0, "angle_from_the_leaving_atom": 108}, {"atoms": "Si2–Si4", "group": "SiH₃", "length_ang": 2.356, "bond_order": 0.94, "charge": 0.35, "angle_from_the_leaving_atom": 120}], "highest_filled_eV": -9.652, "lowest_empty_eV": 0.825}, "etchant_with_its_waters": {"molecules": "H₃O⁺ + 3 H₂O", "highest_filled_eV": -12.24, "imaginary_modes_counted_as_real_per_cm": ["30i"]}}, "mechanism": "direct: no adduct of the new group was found to lie on the path", "lowest_path_found": [{"point": "the reactants' complex", "molecules": "Si₃H₆F₂ + H₃O⁺ + 3 H₂O", "free_energy_at_25_C_kJ_per_mol": {"ωB97M-V": 36.7, "PBE0-D3(BJ)": 37.6, "r²SCAN-D4": 36.8, "LC-ωPBE-D3(BJ)": 38.3, "CCSD(T)": 40.5, "ωB97M-V in C-PCM": 43.6}, "energy_without_thermal_terms_by_ωB97M-V_kJ_per_mol": -26.1, "centre": "Si2", "centre's_charge": 1.15, "centre's_neighbours": [{"atoms": "Si2–Si5", "group": "SiH₃, which leaves", "length_ang": 2.357, "bond_order": 0.94, "charge": 0.36}, {"atoms": "Si2–F1", "group": "F", "length_ang": 1.637, "bond_order": 0.61, "charge": -0.59, "hydrogen_bonds_accepted": 0, "angle_from_the_leaving_atom": 107}, {"atoms": "Si2–F3", "group": "F", "length_ang": 1.638, "bond_order": 0.61, "charge": -0.57, "hydrogen_bonds_accepted": 1, "angle_from_the_leaving_atom": 110}, {"atoms": "Si2–Si4", "group": "SiH₃", "length_ang": 2.36, "bond_order": 0.94, "charge": 0.35, "angle_from_the_leaving_atom": 122}]}, {"point": "saddle 1", "what": "Between the two ends of its descents, Si2–O7 forms, Si2–Si5 breaks and H19 moves from O7 to Si5.", "unstable_mode_per_cm": "77i", "that_mode_mostly_changes": ["Si2–Si5", "Si5–H19"], "free_energy_at_25_C_kJ_per_mol": {"ωB97M-V": 150.3, "PBE0-D3(BJ)": 152.2, "r²SCAN-D4": 146.8, "LC-ωPBE-D3(BJ)": 167.6, "CCSD(T)": 165.4, "ωB97M-V in C-PCM": 174.9}, "energy_without_thermal_terms_by_ωB97M-V_kJ_per_mol": 95.1, "centre": "Si2", "centre's_charge": 1.59, "centre's_neighbours": [{"atoms": "Si2–Si5", "group": "SiH₃, which leaves", "length_ang": 3.401, "bond_order": 0.14, "charge": -0.21}, {"atoms": "Si2–F1", "group": "F", "length_ang": 1.613, "bond_order": 0.63, "charge": -0.58, "hydrogen_bonds_accepted": 0, "angle_from_the_leaving_atom": 82}, {"atoms": "Si2–F3", "group": "F", "length_ang": 1.623, "bond_order": 0.61, "charge": -0.59, "hydrogen_bonds_accepted": 0, "angle_from_the_leaving_atom": 173}, {"atoms": "Si2–Si4", "group": "SiH₃", "length_ang": 2.326, "bond_order": 0.94, "charge": 0.34, "angle_from_the_leaving_atom": 75}, {"atoms": "Si2–O7", "group": "OH", "length_ang": 1.66, "bond_order": 0.69, "charge": -0.83, "hydrogen_bonds_accepted": 1, "angle_from_the_leaving_atom": 73}], "other_changing_bonds": [{"atoms": "Si5–H19", "length_ang": 2.518, "bond_order": 0.08}]}, {"point": "the products' complex", "molecules": "Si₂H₄OF₂ + SiH₄ + H₃O⁺ + 2 H₂O", "energy_without_thermal_terms_by_ωB97M-V_kJ_per_mol": -130.5, "centre": "Si2", "centre's_charge": 1.63, "centre's_neighbours": [{"atoms": "Si2–Si5", "group": "SiH₄, which leaves", "length_ang": 4.181, "bond_order": 0, "charge": 0.57}, {"atoms": "Si2–F1", "group": "F", "length_ang": 1.617, "bond_order": 0.63, "charge": -0.58, "hydrogen_bonds_accepted": 0}, {"atoms": "Si2–F3", "group": "F", "length_ang": 1.615, "bond_order": 0.63, "charge": -0.58, "hydrogen_bonds_accepted": 0}, {"atoms": "Si2–Si4", "group": "SiH₃", "length_ang": 2.333, "bond_order": 0.93, "charge": 0.34}, {"atoms": "Si2–O7", "group": "OH", "length_ang": 1.616, "bond_order": 0.8, "charge": -0.89, "hydrogen_bonds_accepted": 1}]}], "barrier": {"range_over_the_methods_kJ_per_mol": 28.1, "that_range_as_percent_of_ωB97M-V's_barrier": 19, "by_ωB97M-V_it_runs": "from the separate reactants to saddle 1", "its_parts_by_ωB97M-V_kJ_per_mol": {"energy_in_a_vacuum": 149.0, "the_continuum": -53.9, "zero_point_energy": 2.5, "thermal_enthalpy": -3.1, "minus_T_times_entropy": 55.8}, "the_same_rise_by_the_structures'_B3LYP-D4_kJ_per_mol": 173.1}, "rates": [{"celsius": 25, "barrier_by_ωB97M-V_kJ_per_mol": 150.3, "log10_of_the_rate_per_second_with_1_mol_per_L_of_etchant": {"ωB97M-V": -13.5, "PBE0-D3(BJ)": -13.9, "r²SCAN-D4": -12.9, "LC-ωPBE-D3(BJ)": -16.6, "CCSD(T)": -16.2, "ωB97M-V in C-PCM": -17.9}, "log10_of_the_dilute_rate_constant_from_the_separate_reactants_by_ωB97M-V_L_per_mol_s": -13.5}, {"celsius": 80, "barrier_by_ωB97M-V_kJ_per_mol": 160.7, "log10_of_the_rate_per_second_with_1_mol_per_L_of_etchant": {"ωB97M-V": -10.9, "PBE0-D3(BJ)": -11.2, "r²SCAN-D4": -10.4, "LC-ωPBE-D3(BJ)": -13.5, "CCSD(T)": -13.1, "ωB97M-V in C-PCM": -14.5}}, {"celsius": 160, "barrier_by_ωB97M-V_kJ_per_mol": 175.8, "log10_of_the_rate_per_second_with_1_mol_per_L_of_etchant": {"ωB97M-V": -8.2, "PBE0-D3(BJ)": -8.5, "r²SCAN-D4": -7.8, "LC-ωPBE-D3(BJ)": -10.3, "CCSD(T)": -10.1, "ωB97M-V in C-PCM": -11.2}}], "another_path": {"mechanism": "associative: the centre takes a new group, and the bond breaks afterwards", "points": ["the reactants' complex", {"point": "saddle 2", "what": "Between the two ends of its descents, Si2–O9 forms and H23 moves from O9 to O7.", "unstable_mode_per_cm": "82i", "that_mode_mostly_changes": ["O7–H23", "Si2–O9"], "free_energy_at_25_C_kJ_per_mol": {"ωB97M-V": 103.1, "PBE0-D3(BJ)": 102.0, "r²SCAN-D4": 96.3, "LC-ωPBE-D3(BJ)": 104.5, "CCSD(T)": 113.3, "ωB97M-V in C-PCM": 117.4}, "energy_without_thermal_terms_by_ωB97M-V_kJ_per_mol": 37.6, "centre": "Si2", "centre's_charge": 1.2, "centre's_neighbours": [{"atoms": "Si2–Si5", "group": "SiH₃, which leaves", "length_ang": 2.398, "bond_order": 0.88, "charge": 0.26}, {"atoms": "Si2–F1", "group": "F", "length_ang": 1.677, "bond_order": 0.56, "charge": -0.61, "hydrogen_bonds_accepted": 0, "angle_from_the_leaving_atom": 88}, {"atoms": "Si2–F3", "group": "F", "length_ang": 1.759, "bond_order": 0.44, "charge": -0.58, "hydrogen_bonds_accepted": 1, "angle_from_the_leaving_atom": 163}, {"atoms": "Si2–Si4", "group": "SiH₃", "length_ang": 2.358, "bond_order": 0.91, "charge": 0.31, "angle_from_the_leaving_atom": 105}, {"atoms": "Si2–O9", "group": "OH₂", "length_ang": 1.818, "bond_order": 0.51, "charge": -0.71, "hydrogen_bonds_accepted": 0, "angle_from_the_leaving_atom": 92}], "other_changing_bonds": [{"atoms": "O7–H23", "length_ang": 1.39, "bond_order": 0.27}, {"atoms": "O9–H23", "length_ang": 1.079, "bond_order": 0.55}], "other_imaginary_modes_counted_as_real_per_cm": ["15i"]}, {"point": "intermediate 1", "what": "an adduct", "molecules": "Si₃H₇OF₂⁻ + 2 H₃O⁺ + H₂O", "free_energy_at_25_C_kJ_per_mol": {"ωB97M-V": 76.1, "PBE0-D3(BJ)": 75.9, "r²SCAN-D4": 71.6, "LC-ωPBE-D3(BJ)": 75.5, "CCSD(T)": 91.0, "ωB97M-V in C-PCM": 99.5}, "energy_without_thermal_terms_by_ωB97M-V_kJ_per_mol": 5.5, "centre": "Si2", "centre's_charge": 1.16, "centre's_neighbours": [{"atoms": "Si2–Si5", "group": "SiH₃, which leaves", "length_ang": 2.351, "bond_order": 0.93, "charge": 0.33}, {"atoms": "Si2–F1", "group": "F", "length_ang": 1.724, "bond_order": 0.48, "charge": -0.65, "hydrogen_bonds_accepted": 0, "angle_from_the_leaving_atom": 96}, {"atoms": "Si2–F3", "group": "F", "length_ang": 1.872, "bond_order": 0.34, "charge": -0.61, "hydrogen_bonds_accepted": 1, "angle_from_the_leaving_atom": 85}, {"atoms": "Si2–Si4", "group": "SiH₃", "length_ang": 2.355, "bond_order": 0.92, "charge": 0.32, "angle_from_the_leaving_atom": 125}, {"atoms": "Si2–O9", "group": "OH", "length_ang": 1.721, "bond_order": 0.63, "charge": -0.81, "hydrogen_bonds_accepted": 1, "angle_from_the_leaving_atom": 118}]}, {"point": "saddle 3", "what": "Between the two ends of its descents, Si2–Si5 breaks and H19 moves from O7 to Si5.", "unstable_mode_per_cm": "147i", "that_mode_mostly_changes": ["Si2–Si5", "Si5–H19"], "free_energy_at_25_C_kJ_per_mol": {"ωB97M-V": 152.7, "PBE0-D3(BJ)": 150.9, "r²SCAN-D4": 144.1, "LC-ωPBE-D3(BJ)": 164.7, "CCSD(T)": 169.1, "ωB97M-V in C-PCM": 180.8}, "energy_without_thermal_terms_by_ωB97M-V_kJ_per_mol": 80.5, "centre": "Si2", "centre's_charge": 1.49, "centre's_neighbours": [{"atoms": "Si2–Si5", "group": "SiH₃, which leaves", "length_ang": 2.982, "bond_order": 0.35, "charge": -0.12}, {"atoms": "Si2–F1", "group": "F", "length_ang": 1.661, "bond_order": 0.55, "charge": -0.62, "hydrogen_bonds_accepted": 0, "angle_from_the_leaving_atom": 169}, {"atoms": "Si2–F3", "group": "F", "length_ang": 1.628, "bond_order": 0.6, "charge": -0.58, "hydrogen_bonds_accepted": 0, "angle_from_the_leaving_atom": 73}, {"atoms": "Si2–Si4", "group": "SiH₃", "length_ang": 2.332, "bond_order": 0.93, "charge": 0.34, "angle_from_the_leaving_atom": 84}, {"atoms": "Si2–O9", "group": "OH", "length_ang": 1.677, "bond_order": 0.68, "charge": -0.84, "hydrogen_bonds_accepted": 1, "angle_from_the_leaving_atom": 89}], "other_changing_bonds": [{"atoms": "Si5–H19", "length_ang": 2.261, "bond_order": 0.15}, {"atoms": "O7–H19", "length_ang": 1.027, "bond_order": 0.67}]}, "the products' complex"], "barrier_at_25_C_kJ_per_mol": {"ωB97M-V": 152.7, "PBE0-D3(BJ)": 150.9, "r²SCAN-D4": 144.1, "LC-ωPBE-D3(BJ)": 164.7, "CCSD(T)": 169.1, "ωB97M-V in C-PCM": 180.8}}, "ways_into_side_wells": [{"from": "intermediate 1", "to": "an intermediate with the bond broken and a new group on the centre", "point": "held point 1", "what": "No lower saddle was found for this part, in which Si2–Si5 breaks. In its place this is the structure relaxed with Si2–Si5 held apart, from which DFT falls to the bonded side when it's let go.", "force_left_on_that_bond_eV_per_ang": 0.09, "free_energy_at_25_C_kJ_per_mol": {"ωB97M-V": 163.7, "PBE0-D3(BJ)": 168.4, "r²SCAN-D4": 164.4, "LC-ωPBE-D3(BJ)": 188.9, "CCSD(T)": 180.8, "ωB97M-V in C-PCM": 196.9}, "energy_without_thermal_terms_by_ωB97M-V_kJ_per_mol": 97.8, "centre": "Si2", "centre's_charge": 1.62, "centre's_neighbours": [{"atoms": "Si2–Si5", "group": "SiH₃, which leaves", "length_ang": 4.217, "bond_order": 0, "charge": -0.21}, {"atoms": "Si2–F1", "group": "F", "length_ang": 1.618, "bond_order": 0.63, "charge": -0.58, "hydrogen_bonds_accepted": 0, "angle_from_the_leaving_atom": 173}, {"atoms": "Si2–F3", "group": "F", "length_ang": 1.612, "bond_order": 0.63, "charge": -0.58, "hydrogen_bonds_accepted": 0, "angle_from_the_leaving_atom": 74}, {"atoms": "Si2–Si4", "group": "SiH₃", "length_ang": 2.336, "bond_order": 0.94, "charge": 0.35, "angle_from_the_leaving_atom": 67}, {"atoms": "Si2–O6", "group": "OH", "length_ang": 1.636, "bond_order": 0.77, "charge": -0.87, "hydrogen_bonds_accepted": 1, "angle_from_the_leaving_atom": 80}]}], "net_reaction": {"about": "That bond's reaction with the neutral reagent, between separate molecules in the continuum with no explicit water, each at 1 mol/L but for water, which is pure. Against eight measured equilibria, ωB97M-V's net reactions are 28 kJ/mol (109%) too favourable for the four in which HF replaces a borate's OH, and 6 (47%) off on average for the rest.", "smiles": "F[Si](F)([SiH3])[SiH3] + O >> O[Si](F)(F)[SiH3] + [SiH4]", "free_energy_at_25_C_kJ_per_mol": {"ωB97M-V": -133.8, "PBE0-D3(BJ)": -112.8, "r²SCAN-D4": -127.5, "LC-ωPBE-D3(BJ)": -120.1, "CCSD(T)": -129.5, "ωB97M-V in C-PCM": -138.4}, "energy_without_thermal_terms_by_ωB97M-V_kJ_per_mol": -118.2}, "starts_in_the_search": 8722, "series": ["Si–SiH₃, with F or SiH₃ on the centre, in which what changes is the number of SiH₃ groups on the centre", "Si(SiH₃)–SiH₃, with H or F on the centre, in which what changes is the number of F groups on the centre", "Si(SiH₃)–SiH₃, with OH or F on the centre, in which what changes is the number of F groups on the centre", "MF₂ with two M′H₃ groups, one of which leaves, in which what changes is the elements M and M′", "Si(SiH₃)F₂–SiH₃ with each etchant"], "structures_ang": {"the separate cluster": ["F 0.910 0.989 1.767", "Si 0.670 0.075 0.439", "F 2.112 -0.649 0.212", "Si 0.292 1.518 -1.384", "Si -0.909 -1.588 0.980", "H 1.452 2.432 -1.536", "H -0.944 2.298 -1.127", "H 0.124 0.700 -2.611", "H -2.196 -0.929 1.316", "H -0.420 -2.374 2.141", "H -1.090 -2.474 -0.197"], "the reactants' complex": ["F 3.127 -1.769 -0.090", "Si 2.043 -0.544 -0.139", "F 1.221 -0.916 -1.506", "Si 0.657 -0.840 1.748", "Si 3.272 1.440 -0.467", "O -2.222 0.301 -0.691", "O -1.464 -1.932 -1.692", "O -3.205 -0.045 1.660", "O 0.034 1.595 -0.474", "H 1.444 -1.546 2.792", "H 0.213 0.474 2.269", "H -0.522 -1.660 1.377", "H 2.900 2.053 -1.767", "H 4.724 1.127 -0.465", "H 2.972 2.382 0.639", "H -1.961 -0.605 -1.101", "H -1.366 0.838 -0.591", "H -2.616 0.142 0.241", "H -1.796 -2.091 -2.590", "H -0.502 -1.813 -1.791", "H -2.936 -0.894 2.046", "H -4.176 -0.063 1.661", "H 0.163 2.098 -1.296", "H -0.004 2.267 0.227"], "saddle 1": ["F -1.436 2.017 -1.819", "Si -0.154 2.479 -0.954", "F -0.173 4.086 -1.172", "Si 1.864 1.611 -1.718", "Si -0.189 -0.807 -0.075", "O -1.082 -4.690 0.841", "O -0.511 2.414 0.667", "O -1.240 4.127 2.315", "O 1.030 -4.138 -0.299", "H 2.717 1.332 -0.540", "H 2.542 2.609 -2.592", "H 1.608 0.377 -2.494", "H -0.808 -1.381 -1.337", "H -0.917 -1.694 0.929", "H 1.122 -1.604 -0.123", "H -0.944 -5.167 1.677", "H -1.433 -3.815 1.092", "H 0.991 -4.417 -1.234", "H -0.472 1.469 0.964", "H -0.933 3.406 1.600", "H -2.115 4.481 2.058", "H -0.610 4.875 2.307", "H 1.038 -3.134 -0.293", "H 0.108 -4.434 0.199"], "the products' complex": ["F -2.955 -1.996 0.156", "Si -2.025 -0.907 -0.594", "F -1.531 -1.716 -1.902", "Si -3.242 1.011 -1.128", "Si 1.602 0.637 -1.986", "O 1.395 -1.991 1.003", "O -0.750 -0.554 0.333", "O 2.227 0.158 2.229", "O 0.238 1.542 1.771", "H -4.387 0.630 -1.989", "H -2.349 1.955 -1.840", "H -3.726 1.614 0.137", "H 0.207 0.811 -2.456", "H 1.852 -0.791 -1.674", "H 1.827 1.461 -0.775", "H 1.989 -0.729 1.798", "H 1.925 -2.264 0.235", "H 1.267 -2.792 1.538", "H -0.006 -1.182 0.553", "H 2.535 1.074 -3.055", "H 1.378 0.815 2.063", "H 2.329 0.006 3.186", "H -0.266 0.914 1.197", "H 0.466 2.294 1.200"], "saddle 2": ["F 0.943 0.567 -2.335", "Si 1.222 0.458 -0.685", "F -0.462 0.934 -0.505", "Si 1.970 2.456 0.318", "Si 3.223 -0.769 -1.176", "O -2.590 -0.181 -1.352", "O -1.183 -0.683 2.133", "O -3.435 -1.417 0.680", "O 0.722 -0.763 0.566", "H 3.455 2.488 0.420", "H 1.412 2.585 1.693", "H 1.537 3.644 -0.469", "H 2.996 -1.983 -2.014", "H 3.962 -1.220 0.041", "H 4.145 0.121 -1.939", "H -1.750 0.286 -1.047", "H -3.229 0.496 -1.644", "H -2.992 -0.694 -0.536", "H -2.019 -0.941 1.678", "H -1.333 0.212 2.478", "H -3.537 -2.375 0.543", "H -4.291 -1.105 1.022", "H -0.122 -0.693 1.234", "H 1.354 -1.425 0.894"], "intermediate 1": ["F 0.463 1.717 2.609", "Si 0.815 0.777 1.207", "F 1.149 -0.129 -0.397", "Si -0.268 -1.166 1.980", "Si 3.139 1.127 1.259", "O -2.347 -1.039 -1.675", "O -1.327 1.378 -1.870", "O 0.085 -1.837 -1.833", "O -0.131 1.834 0.233", "H 0.586 -2.373 1.794", "H -0.650 -1.096 3.417", "H -1.514 -1.391 1.192", "H 3.601 1.926 2.427", "H 3.855 -0.180 1.299", "H 3.582 1.832 0.022", "H -2.987 -1.323 -2.350", "H -2.749 -1.244 -0.812", "H -0.917 -1.628 -1.796", "H -1.807 0.493 -1.799", "H -1.996 2.074 -2.003", "H 0.229 -2.725 -1.456", "H 0.554 -1.146 -1.229", "H -0.799 1.571 -0.945", "H -0.565 2.547 0.729"], "saddle 3": ["F 2.554 1.592 2.038", "Si 1.859 0.637 0.869", "F 2.810 1.144 -0.351", "Si 2.196 -1.480 1.788", "Si 1.037 -0.908 -1.545", "O -3.091 0.332 -0.776", "O -1.414 -1.041 0.588", "O -1.186 2.075 -1.043", "O 0.377 1.421 0.842", "H 0.875 -2.143 1.911", "H 2.849 -1.445 3.127", "H 3.055 -2.252 0.858", "H 0.926 0.145 -2.616", "H 2.377 -1.526 -1.831", "H 0.103 -1.973 -2.078", "H -3.400 -0.087 -1.599", "H -3.889 0.619 -0.299", "H -2.148 -0.553 0.054", "H -0.528 -0.909 0.088", "H -1.611 -1.999 0.590", "H -1.995 1.463 -0.984", "H -1.480 2.993 -0.891", "H -0.530 1.810 -0.285", "H 0.254 2.086 1.544"], "held point 1": ["F 3.253 -2.577 -0.944", "Si 1.763 -1.980 -0.748", "F 0.884 -3.322 -0.586", "Si 1.167 -0.658 -2.580", "Si -2.261 -0.723 -0.636", "O 1.749 -1.163 0.670", "O -0.568 2.458 -0.328", "O 0.775 1.237 1.438", "O -1.359 0.615 2.665", "H 0.628 0.636 -2.116", "H 0.200 -1.396 -3.421", "H 2.420 -0.427 -3.348", "H -2.488 -0.623 0.897", "H -2.304 0.820 -0.813", "H -3.762 -0.845 -0.913", "H -0.440 0.871 2.252", "H 2.063 -1.581 1.491", "H 1.191 0.395 1.110", "H -0.063 2.628 -1.147", "H -1.290 1.787 -0.554", "H 1.463 1.738 1.908", "H 0.061 1.997 0.359", "H -1.875 0.125 1.944", "H -1.211 -0.013 3.399"]}, "run_times": ["search by a learned potential (OrbMol-v2) plus a model of solvation (24 atoms): 630 s on 32 vCPUs (AMD EPYC).", "convergence of saddles, with the descents to their ends, by B3LYP-D4 in C-PCM water, in PySCF, 8 runs (24 atoms): 95 to 1,539 s each on 8 vCPUs (AMD EPYC).", "relaxation of the lowest candidates by B3LYP-D4 in C-PCM water, in PySCF, 3 runs (24 atoms): 278 to 381 s each on 8 vCPUs (AMD EPYC).", "vibrations by B3LYP-D4 in C-PCM water, in PySCF, 7 runs (24 atoms): 461 to 731 s each on 16 vCPUs (AMD EPYC, Intel Xeon).", "def2-TZVPD single points in PySCF, in four functionals in SMD water, and in ωB97M-V also in C-PCM and a vacuum, 14 runs (3 to 24 atoms): 18 to 753 s each on 4 vCPUs (AMD EPYC, Intel Xeon).", "search by a learned potential (OrbMol-v2) plus a model of solvation, 3 runs (11 to 13 atoms): 17 to 310 s each on 16 vCPUs (AMD EPYC, Intel Xeon).", "relaxation of the lowest candidates by B3LYP-D4 in C-PCM water, in PySCF, 5 runs (3 to 13 atoms): 15 to 107 s each on 4 vCPUs (AMD EPYC).", "vibrations by B3LYP-D4 in C-PCM water, in PySCF, 5 runs (3 to 13 atoms): 7 to 149 s each on 4 vCPUs (AMD EPYC, Intel Xeon).", "search by a learned potential (OrbMol-v2) plus a model of solvation, 3 runs (3 to 9 atoms): 10 to 184 s each on 4 vCPUs (AMD EPYC)."]}